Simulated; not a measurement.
{"formula": "Ca2Mn(PO4)2·2H2O", "space_group": "P-1", "property": "electronic permittivity and Born charges", "method": {"name": "HSE06 perturbation theory, with the ions held, on the structure from r²SCAN+U (U = 1.7 eV on Mn), in its magnetic order", "program": "dft", "known_error": "In our tests of HSE06 on 15 magnetic insulators, beside four in which it gave no value or didn't finish, the electronic permittivity was typically 6% from the measured one, and no crystal's mean error was much over 10%, except in two compounds of Eu, whose values were 20 and 51% too high, but no tested crystal was molecular or hydrogen-bonded."}, "notes": ["The indices and the reflectance, at normal incidence, hold well below the gap and above the vibrations, and the polarisability is by Clausius and Mossotti's relation. A single permittivity is a mean over directions, and the single index and the reflectance follow from the mean electronic permittivity. The principal indices are listed lowest first, and the birefringence is their spread.", "Tensors have x along a and y in the plane of a and b, and a Born tensor is that of the atom at its site's listed position, with a row for each direction of the field. An element's sites are numbered in the structure's order.", "The structure's stability wasn't tested in HSE06.", "The remaining notes are on the crystal's structure and ground state.", "In our tests on oxides of divalent Mn or Ni, the gap in r²SCAN with a U was mostly too narrow, by up to 1.8 eV.", "r²SCAN+U can choose the wrong magnetic order, or give one to a crystal that really has none."], "structure": {"cell": {"a": 5.506, "b": 5.793, "c": 6.558, "alpha": 90.2, "beta": 102.48, "gamma": 108.78}, "sites": [["Ca", "2i", 0.3354, 0.602, 0.2327], ["Mn", "1a", 0, 0, 0], ["H", "2i", 0.0801, 0.282, 0.6569], ["H", "2i", 0.1901, 0.929, 0.4361], ["P", "2i", 0.3514, 0.7529, 0.7672], ["O", "2i", 0.0684, 0.8426, 0.302], ["O", "2i", 0.1207, 0.6922, 0.8814], ["O", "2i", 0.3033, 0.5434, 0.5997], ["O", "2i", 0.3851, 0.9967, 0.6721], ["O", "2i", 0.3974, 0.2472, 0.0686]], "relaxed_in": "r²SCAN+U (U = 1.7 eV on Mn)", "starting_structure": "a calculated one from the Materials Project"}, "values": {"electronic_permittivity": 2.71, "refractive_index": 1.65, "principal_refractive_indices": [1.636, 1.645, 1.657], "birefringence": 0.02, "reflectance_below_the_gap": 0.06, "electronic_polarisability_Å3_per_formula_unit": 16.7, "electronic_permittivity_tensor": [[2.71, 0.02, 0.03], [0.02, 2.72, 0.01], [0.03, 0.01, 2.7]], "born_charges_e": [{"site": "Ca", "mean": 2.42, "tensor": [[2.38, -0.06, -0.05], [-0.07, 2.5, 0.06], [-0.09, -0.07, 2.39]]}, {"site": "Mn", "mean": 2.43, "tensor": [[2.73, -0.03, 0.03], [0.04, 2.31, -0.08], [0.1, 0.13, 2.23]]}, {"site": "H1", "mean": 0.67, "tensor": [[0.65, 0.37, -0.04], [0.42, 1.08, -0.11], [-0.01, -0.07, 0.29]]}, {"site": "H2", "mean": 0.73, "tensor": [[0.53, 0.09, 0.36], [0.04, 0.35, 0.11], [0.42, 0.31, 1.31]]}, {"site": "P", "mean": 3.32, "tensor": [[3.38, -0.08, 0.02], [-0.14, 3.28, 0.12], [-0.11, -0.16, 3.31]]}, {"site": "O1", "mean": -1.34, "tensor": [[-1.22, -0.13, -0.18], [-0.18, -1.28, 0.14], [-0.22, -0.06, -1.51]]}, {"site": "O2", "mean": -1.78, "tensor": [[-2.32, -0.15, 0.45], [-0.14, -1.45, 0.01], [0.44, 0.06, -1.58]]}, {"site": "O3", "mean": -1.76, "tensor": [[-1.45, 0.05, 0.13], [0.16, -1.94, -0.39], [0.21, -0.34, -1.91]]}, {"site": "O4", "mean": -1.71, "tensor": [[-1.16, -0.02, -0.18], [-0.03, -2.24, 0.22], [-0.18, 0.31, -1.74]]}, {"site": "O5", "mean": -1.76, "tensor": [[-2.16, -0.06, -0.53], [-0.09, -1.45, -0.11], [-0.5, -0.03, -1.68]]}]}, "measured": ["Measured: refractive index 1.644 (fairfieldite, at 589 nm, single tabulated value)."], "ground_state": {"method": "r²SCAN+U", "program": "dft", "energy_above_hull_meV_per_atom": 0, "magnetic_order": "antiferromagnetic"}, "run_times": {"this_property": ["HSE06 single point (38 atoms, 12 k-points, spin-polarised): 33 s on 16 vCPUs (AMD EPYC).", "HSE06 DFPT permittivity and Born charges with their ground state (38 atoms, 12 k-points, further k-points of its own for the field's response, spin-polarised): 4.8 min on 32 vCPUs (AMD EPYC).", "Together these used 2.7 vCPU-hours."]}}